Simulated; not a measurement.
{"formula": "CoSi", "space_group": "P2_13", "property": "the elastic constants, and the bulk, shear and Young's moduli", "method": {"name": "small strains, starting from the crystal as relaxed in OFR2", "program": "VASP 6.6.1", "run_in": "OFR2", "as_run": ["VASP strained the relaxed crystal, in OFR2."], "in_general": "The cell is strained slightly along each independent direction, its atoms are relaxed, and the elastic constants are read from the stresses, in the ground state's own method and magnetic order. The moduli are Hill's means for a dense polycrystal at 0 K. They say how a perfect crystal gives at first, and nothing of when it yields or breaks. Our DFT code, VASP or ABINIT gives the forces and stresses, and our own scripts fit the constants to them. Outside our DFT code they also relax the atoms, and they correct VASP's stress for its cutoff."}, "notes": ["VASP strained the relaxed crystal, in OFR2."], "structure": {"cell": {"a": 4.384}, "sites": [["Co", "4a", 0.1043, 0.1043, 0.1043], ["Si", "4a", 0.4066, 0.4066, 0.4066]], "relaxed_in": "OFR2", "starting_structure": "a measured one from the Crystallography Open Database"}, "values": {"bulk_modulus_in_GPa": 245, "shear_modulus_in_GPa": 126, "Young's_modulus_in_GPa": 324}, "notes_on_the_results": {"notes": ["Elastic constants in GPa (atoms relaxed under strains of about 2%): C₁₁ = 410, C₁₂ = 163, C₄₄ = 128.", "A polycrystal, by Hill's mean: bulk modulus 245 GPa, shear modulus 126 GPa, Young's modulus 324 GPa, Poisson's ratio 0.28."]}, "run_times": {"this_calculation": ["The learned potential PET-OMat, finite-difference Hessian to precondition DFT's relaxation, 2 runs (8 atoms): 9 to 11 s each on 4 vCPUs (Intel Xeon).", "VASP, OFR2 relaxation in a fixed cell for the elastic constants, 2 runs (8 atoms, 16×16×16 k-mesh, 3 steps): 19 to 33 min each on 32 vCPUs (AMD EPYC).", "Together these used 28 vCPU-hours."]}}